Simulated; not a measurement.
{"material": "CoAl(110) on Bi₂O₃(010) (bismite structure)", "family": "metal films on ceramics with which they would react", "design": {"metal": "CoAl(110)", "substrate": "Bi2O3(010)"}, "interface": "CoAl(110) on Bi₂O₃(010) (bismite structure)", "metal_structure": "caesium chloride", "model": "A clean film on a clean face, at 0 K. It is strained to a common cell with at least six of its atoms to a layer, and never to a smaller one or a multiple of that, even where the two lattices match, so it usually meets the face at many different sites. The work of adhesion is the work to part them, or twice the metal's surface energy if that is less. The contact angle follows from it by the Young–Dupré equation.", "method": "r²SCAN+rVV10 with PAW at 450 eV, in the DFT code. The learned potential PET-MAD searched for the face's reconstruction and the film's placing, and DFT relaxed the lowest that it found, with the ceramic's lower half held and the film's outer layers rigid. There is no dipole correction. Each material's crystal and surface energy, and an insulator's band edges, were calculated once beforehand, and aren't among this design's timed runs.", "check_against_measurements": {"summary": "This method failed its check. On 45 pairs that would react, changes in the work of adhesion were 1.3 J/m² from those of liquid drops, mostly read at second hand, where 0.45 was allowed and predicting none gives 0.94. Under half of the large changes had the right sign. The drops' works were divided by 0.78, for temperature. A real drop lies on the products of its reaction, while this film lies on the unreacted crystal. The angle was not scored, and the height and any barrier are unchecked.", "properties": {}}, "known_limit": "The work to part is the strained film's, while the metal's surface energy is the unstrained one. The contact angle, the cap on the work of adhesion and any interface energy therefore mix the two, and may be biased where the strain changes the film's area by over 5%, as it does in this cell. The size of that bias wasn't calculated.", "warnings": ["There is no spin–orbit coupling, which weakens the bonds of metallic bismuth, and lowers the conduction edge of a compound of lead or bismuth.", "The film is perfectly ordered, and none of its elements is let gather at a face. Its contact angle is only formal."], "caution": "Some of these results are doubtful; see the notes after them.", "work_of_adhesion_J_per_m2": 1.17, "work_to_part_J_per_m2": 1.17, "work_to_part_before_sides_relax_J_per_m2": 3.21, "work_to_part_by_PET_MAD_J_per_m2": 0.84, "given_back_as_sides_relax_J_per_m2": {"film": 0.08, "ceramic": 1.97}, "contact_angle_degrees": 124, "metal_surface_energy_J_per_m2": 2.67, "ceramic_surface_energy_mean_of_both_faces_J_per_m2": 0.48, "first_layer_above_highest_ceramic_atom_angstrom": 1.15, "first_layer_to_nearest_ceramic_atom": {"Al–O": {"least_angstrom": 1.86, "mean_angstrom": 2.57, "film_atoms": 10, "film_atoms_near_the_least": 6, "near_means_within_angstrom": 0.35}, "Al–Bi": {"least_angstrom": 2.77, "mean_angstrom": 3.28, "film_atoms": 10, "film_atoms_near_the_least": 3, "near_means_within_angstrom": 0.35}, "Co–O": {"least_angstrom": 1.96, "mean_angstrom": 2.95, "film_atoms": 10, "film_atoms_near_the_least": 3, "near_means_within_angstrom": 0.35}, "Co–Bi": {"least_angstrom": 2.39, "mean_angstrom": 3.27, "film_atoms": 10, "film_atoms_near_the_least": 3, "near_means_within_angstrom": 0.35}}, "in_the_top_angstrom_of_a_cell_of_the_bare_face": "1 O and 1 Bi", "area_angstrom2": 120.7, "film_principal_strains": [0.0414, 0.0325], "angle_as_laid_between_film_shortest_in_plane_bond_and_face_shortest_repeat_degrees": 54.3, "k_mesh": [4, 2, 1], "electron_barrier_with_HSE06_edges_eV": 1.04, "ceramic_HSE06_gap_on_its_mesh_eV": 3.32, "barrier_range_over_the_middle_atoms_eV": 0.39, "barrier_definition": "The bulk's HSE06 conduction edge, lined up on the electrostatic potential at the slab's middle atoms, less the slab's r²SCAN+rVV10 Fermi level. The range is the span of those atoms' line-ups. That span is between single sites of a thin, relaxed slab, and isn't the mean's error. In 173 test designs the innermost atoms alone moved the mean by at most about 0.25 eV.", "bulk_HSE06_and_r2SCAN_edges_seconds_on_16_CPUs": 382, "crystals": ["Bi₂O₃ is indexed in P21/c, with a = 5.855 Å, b = 8.078 Å, c = 7.450 Å, β = 112.7°, as DFT relaxed it. It started from the Crystallography Open Database's entry 1526458, which PET-MAD relaxed first.", "CoAl is indexed in Pm-3m, with a = 2.818 Å, as DFT relaxed it. It started from the Materials Project's entry mp-284, which PET-MAD relaxed first."], "structure_relaxed_by_PET_MAD": {"cell_angstrom": [[-2.259, 5.402, 0.0], [-20.091, -5.402, 0.0], [0.0, 0.0, 34.433]], "elements": ["O", "O", "O", "Bi", "Bi", "Bi", "O", "O", "O", "Bi", "Bi", "Bi", "O", "O", "O", "O", "O", "O", "Bi", "Bi", "Bi", "O", "O", "O", "Bi", "Bi", "Bi", "O", "O", "O", "O", "O", "O", "Bi", "Bi", "Bi", "O", "O", "O", "Bi", "Bi", "Bi", "O", "O", "O", "O", "O", "O", "Bi", "Bi", "Bi", "O", "O", "O", "Bi", "Bi", "Bi", "O", "O", "O", "O", "O", "O", "Bi", "Bi", "Bi", "O", "O", "O", "Bi", "Bi", "Bi", "O", "O", "O", "O", "O", "O", "Bi", "Bi", "Bi", "O", "O", "O", "Bi", "Bi", "Bi", "O", "O", "O", "O", "O", "O", "Bi", "Bi", "Bi", "O", "O", "O", "Bi", "Bi", "Bi", "O", "O", "O", "O", "O", "O", "Bi", "Bi", "Bi", "O", "O", "O", "Bi", "Bi", "Bi", "O", "O", "O", "Al", "Al", "Al", "Al", "Al", "Al", "Al", "Al", "Al", "Al", "Co", "Co", "Co", "Co", "Co", "Co", "Co", "Co", "Co", "Co", "Al", "Al", "Al", "Al", "Al", "Al", "Al", "Al", "Al", "Al", "Co", "Co", "Co", "Co", "Co", "Co", "Co", "Co", "Co", "Co", "Al", "Al", "Al", "Al", "Al", "Al", "Al", "Al", "Al", "Al", "Co", "Co", "Co", "Co", "Co", "Co", "Co", "Co", "Co", "Co", "Al", "Al", "Al", "Al", "Al", "Al", "Al", "Al", "Al", "Al", "Co", "Co", "Co", "Co", "Co", "Co", "Co", "Co", "Co", "Co"], "positions_angstrom": [[-3.211, 4.052, 5.5], [-8.402, -1.35, 5.5], [-15.852, -1.35, 5.5], [-2.568, -0.028, 5.571], [-10.019, -0.028, 5.571], [-17.469, -0.028, 5.571], [-1.508, 1.498, 6.56], [-8.958, 1.498, 6.56], [-16.408, 1.498, 6.56], [-6.741, 2.473, 6.684], [-11.932, -2.929, 6.684], [-19.382, -2.929, 6.684], [-4.314, 1.366, 6.834], [-11.765, 1.366, 6.834], [-16.956, -4.035, 6.834], [-5.395, 4.265, 7.316], [-10.586, -1.137, 7.316], [-18.036, -1.137, 7.316], [-2.823, 3.065, 7.325], [-10.273, 3.065, 7.325], [-15.464, -2.336, 7.325], [-5.839, -1.447, 7.411], [-13.289, -1.447, 7.411], [-20.74, -1.447, 7.411], [-4.737, 0.155, 8.508], [-12.188, 0.155, 8.508], [-19.638, 0.155, 8.508], [-6.564, 1.534, 8.543], [-14.015, 1.534, 8.543], [-19.206, -3.868, 8.543], [-2.799, 1.45, 9.518], [-10.25, 1.45, 9.518], [-15.44, -3.952, 9.518], [-1.083, 0.109, 9.622], [-8.533, 0.109, 9.622], [-15.983, 0.109, 9.622], [-4.46, 3.967, 10.712], [-9.65, -1.435, 10.712], [-17.101, -1.435, 10.712], [-6.643, 2.938, 10.757], [-11.834, -2.463, 10.757], [-19.284, -2.463, 10.757], [-6.852, -1.268, 10.879], [-14.303, -1.268, 10.879], [-21.753, -1.268, 10.879], [-0.595, 1.24, 11.366], [-8.046, 1.24, 11.366], [-15.496, 1.24, 11.366], [-3.114, 2.457, 11.454], [-10.565, 2.457, 11.454], [-15.756, -2.944, 11.454], [-5.283, 1.427, 11.466], [-12.733, 1.427, 11.466], [-17.924, -3.975, 11.466], [-6.388, -0.121, 12.61], [-13.838, -0.121, 12.61], [-21.288, -0.121, 12.61], [-6.909, 3.907, 12.72], [-12.1, -1.495, 12.72], [-19.55, -1.495, 12.72], [-3.267, 3.934, 13.732], [-8.414, -1.468, 13.656], [-15.909, -1.461, 13.554], [-2.719, -0.089, 13.776], [-10.115, -0.089, 13.691], [-17.607, -0.104, 13.619], [-1.577, 1.494, 14.799], [-8.999, 1.435, 14.858], [-16.472, 1.474, 14.735], [-6.839, 2.533, 14.969], [-12.081, -2.83, 14.781], [-19.524, -2.88, 14.835], [-4.371, 1.308, 15.129], [-11.859, 1.332, 14.956], [-17.068, -4.085, 14.945], [-5.446, 4.225, 15.574], [-10.669, -1.144, 15.474], [-18.11, -1.154, 15.426], [-2.879, 2.988, 15.595], [-10.361, 2.934, 15.553], [-15.569, -2.444, 15.48], [-5.976, -1.378, 15.649], [-13.477, -1.316, 15.4], [-20.904, -1.368, 15.532], [-4.779, 0.125, 16.839], [-12.335, 0.148, 16.649], [-19.698, 0.158, 16.672], [-6.544, 1.733, 17.075], [-14.051, 1.824, 16.926], [-19.212, -3.728, 16.897], [-2.869, 0.911, 18.311], [-10.429, 1.244, 17.72], [-15.537, -3.965, 17.568], [-1.07, -0.348, 18.292], [-8.636, -0.042, 17.702], [-16.051, 0.043, 17.56], [-4.54, 3.529, 19.248], [-9.73, -1.664, 18.665], [-17.181, -1.485, 18.586], [-6.615, 2.806, 19.048], [-11.842, -2.501, 18.825], [-19.269, -2.683, 18.814], [-7.046, -1.435, 18.97], [-14.412, -1.244, 18.651], [-22.024, -1.767, 19.504], [-0.226, 0.954, 19.763], [-8.304, 1.09, 19.51], [-15.633, 1.208, 19.358], [-3.205, 2.017, 20.195], [-10.7, 2.222, 19.64], [-15.749, -2.935, 19.458], [-5.504, 1.135, 19.748], [-12.876, 1.34, 19.586], [-17.714, -3.96, 19.388], [-6.93, -0.154, 20.698], [-14.289, -0.069, 20.584], [-20.696, -0.248, 20.691], [-6.725, 3.216, 21.794], [-12.13, -2.27, 21.853], [-18.144, -1.669, 21.877], [-6.715, 4.736, 22.913], [-5.651, 2.14, 22.911], [-9.466, 0.465, 23.012], [-13.125, -1.222, 23.027], [-17.054, -2.782, 22.868], [-20.818, -4.402, 22.954], [-10.583, 3.128, 23.032], [-14.346, 1.664, 23.01], [-18.116, -0.11, 22.877], [-21.969, -1.732, 23.068], [-3.212, 1.542, 22.968], [-4.235, 4.279, 23.113], [-8.171, 2.585, 23.085], [-11.89, 1.0, 23.11], [-15.513, -0.51, 23.007], [-19.558, -2.274, 23.105], [-6.978, -0.077, 23.115], [-10.678, -1.666, 23.095], [-16.934, 2.039, 23.078], [-20.666, 0.44, 23.101], [-2.629, 0.204, 24.962], [-3.753, 2.874, 24.971], [-7.539, 1.289, 24.992], [-11.318, -0.347, 24.991], [-15.132, -1.963, 24.951], [-18.921, -3.581, 24.991], [-8.654, 3.956, 24.992], [-12.452, 2.358, 24.991], [-16.258, 0.727, 24.958], [-20.04, -0.898, 24.991], [-5.091, 0.722, 24.947], [-6.201, 3.433, 25.0], [-9.977, 1.817, 25.012], [-13.782, 0.196, 24.991], [-17.579, -1.432, 24.998], [-21.367, -3.061, 24.998], [-8.862, -0.888, 24.992], [-12.665, -2.514, 25.044], [-18.735, 1.261, 24.964], [-22.514, -0.344, 25.021], [-6.77, 4.781, 26.941], [-5.641, 2.08, 26.941], [-9.433, 0.46, 26.941], [-13.225, -1.161, 26.941], [-17.018, -2.781, 26.941], [-20.81, -4.402, 26.941], [-10.563, 3.16, 26.941], [-14.355, 1.54, 26.941], [-18.147, -0.08, 26.941], [-21.94, -1.701, 26.941], [-3.18, 1.54, 26.941], [-4.309, 4.241, 26.941], [-8.102, 2.62, 26.941], [-11.894, 1.0, 26.941], [-15.686, -0.621, 26.941], [-19.479, -2.241, 26.941], [-6.972, -0.08, 26.941], [-10.764, -1.701, 26.941], [-16.816, 2.08, 26.941], [-20.608, 0.46, 26.941], [-2.615, 0.19, 28.933], [-3.744, 2.89, 28.933], [-7.537, 1.27, 28.933], [-11.329, -0.35, 28.933], [-15.122, -1.971, 28.933], [-18.914, -3.592, 28.933], [-8.666, 3.971, 28.933], [-12.459, 2.35, 28.933], [-16.251, 0.73, 28.933], [-20.044, -0.891, 28.933], [-5.076, 0.73, 28.933], [-6.206, 3.431, 28.933], [-9.998, 1.81, 28.933], [-13.79, 0.19, 28.933], [-17.582, -1.431, 28.933], [-21.375, -3.051, 28.933], [-8.868, -0.891, 28.933], [-12.66, -2.511, 28.933], [-18.712, 1.27, 28.933], [-22.505, -0.35, 28.933]]}, "structure_relaxed_by_DFT": {"cell_angstrom": [[-2.259, 5.402, 0.0], [-20.091, -5.402, 0.0], [0.0, 0.0, 34.433]], "elements": ["O", "O", "O", "Bi", "Bi", "Bi", "O", "O", "O", "Bi", "Bi", "Bi", "O", "O", "O", "O", "O", "O", "Bi", "Bi", "Bi", "O", "O", "O", "Bi", "Bi", "Bi", "O", "O", "O", "O", "O", "O", "Bi", "Bi", "Bi", "O", "O", "O", "Bi", "Bi", "Bi", "O", "O", "O", "O", "O", "O", "Bi", "Bi", "Bi", "O", "O", "O", "Bi", "Bi", "Bi", "O", "O", "O", "O", "O", "O", "Bi", "Bi", "Bi", "O", "O", "O", "Bi", "Bi", "Bi", "O", "O", "O", "O", "O", "O", "Bi", "Bi", "Bi", "O", "O", "O", "Bi", "Bi", "Bi", "O", "O", "O", "O", "O", "O", "Bi", "Bi", "Bi", "O", "O", "O", "Bi", "Bi", "Bi", "O", "O", "O", "O", "O", "O", "Bi", "Bi", "Bi", "O", "O", "O", "Bi", "Bi", "Bi", "O", "O", "O", "Al", "Al", "Al", "Al", "Al", "Al", "Al", "Al", "Al", "Al", "Co", "Co", "Co", "Co", "Co", "Co", "Co", "Co", "Co", "Co", "Al", "Al", "Al", "Al", "Al", "Al", "Al", "Al", "Al", "Al", "Co", "Co", "Co", "Co", "Co", "Co", "Co", "Co", "Co", "Co", "Al", "Al", "Al", "Al", "Al", "Al", "Al", "Al", "Al", "Al", "Co", "Co", "Co", "Co", "Co", "Co", "Co", "Co", "Co", "Co", "Al", "Al", "Al", "Al", "Al", "Al", "Al", "Al", "Al", "Al", "Co", "Co", "Co", "Co", "Co", "Co", "Co", "Co", "Co", "Co"], "positions_angstrom": [[-3.211, 4.052, 5.5], [-8.402, -1.35, 5.5], [-15.852, -1.35, 5.5], [-2.568, -0.028, 5.571], [-10.019, -0.028, 5.571], [-17.469, -0.028, 5.571], [-1.508, 1.498, 6.56], [-8.958, 1.498, 6.56], [-16.408, 1.498, 6.56], [-6.741, 2.473, 6.684], [-11.932, -2.929, 6.684], [-19.382, -2.929, 6.684], [-4.314, 1.366, 6.834], [-11.765, 1.366, 6.834], [-16.956, -4.035, 6.834], [-5.395, 4.265, 7.316], [-10.586, -1.137, 7.316], [-18.036, -1.137, 7.316], [-2.823, 3.065, 7.325], [-10.273, 3.065, 7.325], [-15.464, -2.336, 7.325], [-5.839, -1.447, 7.411], [-13.289, -1.447, 7.411], [-20.74, -1.447, 7.411], [-4.737, 0.155, 8.508], [-12.188, 0.155, 8.508], [-19.638, 0.155, 8.508], [-6.564, 1.534, 8.543], [-14.015, 1.534, 8.543], [-19.206, -3.868, 8.543], [-2.799, 1.45, 9.518], [-10.25, 1.45, 9.518], [-15.44, -3.952, 9.518], [-1.083, 0.109, 9.622], [-8.533, 0.109, 9.622], [-15.983, 0.109, 9.622], [-4.46, 3.967, 10.712], [-9.65, -1.435, 10.712], [-17.101, -1.435, 10.712], [-6.643, 2.938, 10.757], [-11.834, -2.463, 10.757], [-19.284, -2.463, 10.757], [-6.852, -1.268, 10.879], [-14.303, -1.268, 10.879], [-21.753, -1.268, 10.879], [-0.595, 1.24, 11.366], [-8.046, 1.24, 11.366], [-15.496, 1.24, 11.366], [-3.114, 2.457, 11.454], [-10.565, 2.457, 11.454], [-15.756, -2.944, 11.454], [-5.283, 1.427, 11.466], [-12.733, 1.427, 11.466], [-17.924, -3.975, 11.466], [-6.388, -0.121, 12.61], [-13.838, -0.121, 12.61], [-21.288, -0.121, 12.61], [-6.909, 3.907, 12.72], [-12.1, -1.495, 12.72], [-19.55, -1.495, 12.72], [-3.225, 3.875, 13.673], [-8.396, -1.485, 13.577], [-15.882, -1.464, 13.485], [-2.668, -0.109, 13.746], [-10.1, -0.082, 13.66], [-17.578, -0.105, 13.578], [-1.53, 1.411, 14.819], [-8.987, 1.433, 14.81], [-16.434, 1.468, 14.66], [-6.818, 2.546, 14.894], [-12.022, -2.827, 14.718], [-19.476, -2.878, 14.793], [-4.335, 1.261, 15.01], [-11.812, 1.296, 14.898], [-17.035, -4.115, 14.867], [-5.404, 4.197, 15.51], [-10.598, -1.181, 15.405], [-18.084, -1.164, 15.366], [-2.834, 2.932, 15.562], [-10.373, 2.916, 15.509], [-15.507, -2.465, 15.452], [-5.949, -1.37, 15.549], [-13.418, -1.293, 15.26], [-20.891, -1.402, 15.431], [-4.794, 0.142, 16.756], [-12.366, 0.146, 16.638], [-19.666, 0.172, 16.624], [-6.483, 1.758, 16.963], [-13.986, 1.811, 16.814], [-19.13, -3.667, 16.843], [-2.822, 1.023, 18.057], [-10.398, 1.327, 17.573], [-15.598, -4.021, 17.404], [-1.043, -0.256, 18.086], [-8.63, 0.029, 17.561], [-15.975, 0.044, 17.392], [-4.494, 3.64, 19.1], [-9.696, -1.509, 18.608], [-17.124, -1.464, 18.433], [-6.58, 2.869, 18.952], [-11.866, -2.528, 18.778], [-19.136, -2.598, 18.752], [-6.963, -1.327, 18.796], [-14.406, -1.448, 18.063], [-21.951, -1.745, 19.253], [-0.216, 0.95, 19.634], [-8.234, 1.153, 19.367], [-15.587, 1.198, 19.174], [-3.143, 2.086, 19.969], [-10.757, 2.282, 19.5], [-15.603, -2.886, 19.246], [-5.449, 1.189, 19.592], [-12.758, 1.379, 19.305], [-17.636, -3.918, 19.313], [-6.889, -0.113, 20.494], [-14.206, -0.195, 20.597], [-20.72, -0.209, 20.491], [-6.712, 3.134, 21.565], [-12.11, -2.367, 21.655], [-18.144, -1.744, 21.649], [-6.686, 4.657, 22.698], [-5.622, 2.075, 22.712], [-9.439, 0.383, 22.776], [-13.094, -1.328, 22.865], [-17.051, -2.86, 22.659], [-20.799, -4.497, 22.724], [-10.556, 3.04, 22.808], [-14.309, 1.566, 22.799], [-18.117, -0.201, 22.678], [-21.952, -1.799, 22.858], [-3.177, 1.468, 22.77], [-4.214, 4.2, 22.885], [-8.151, 2.506, 22.851], [-11.868, 0.893, 22.865], [-15.565, -0.588, 22.799], [-19.548, -2.364, 22.869], [-6.962, -0.183, 22.883], [-10.647, -1.747, 22.855], [-16.91, 1.943, 22.844], [-20.64, 0.372, 22.9], [-2.607, 0.115, 24.739], [-3.736, 2.799, 24.748], [-7.515, 1.202, 24.756], [-11.297, -0.432, 24.76], [-15.123, -2.052, 24.719], [-18.906, -3.66, 24.766], [-8.631, 3.872, 24.763], [-12.431, 2.264, 24.751], [-16.246, 0.65, 24.745], [-20.022, -0.984, 24.762], [-5.068, 0.643, 24.706], [-6.19, 3.349, 24.766], [-9.965, 1.725, 24.773], [-13.768, 0.111, 24.77], [-17.565, -1.516, 24.765], [-21.352, -3.146, 24.769], [-8.839, -0.971, 24.756], [-12.641, -2.606, 24.819], [-18.719, 1.18, 24.732], [-22.494, -0.424, 24.795], [-6.751, 4.698, 26.705], [-5.621, 1.998, 26.705], [-9.414, 0.377, 26.705], [-13.206, -1.243, 26.705], [-16.998, -2.864, 26.705], [-20.791, -4.484, 26.705], [-10.543, 3.078, 26.705], [-14.336, 1.458, 26.705], [-18.128, -0.163, 26.705], [-21.92, -1.783, 26.705], [-3.16, 1.458, 26.705], [-4.29, 4.158, 26.705], [-8.082, 2.538, 26.705], [-11.875, 0.917, 26.705], [-15.667, -0.703, 26.705], [-19.459, -2.324, 26.705], [-6.952, -0.163, 26.705], [-10.745, -1.783, 26.705], [-16.797, 1.998, 26.705], [-20.589, 0.377, 26.705], [-2.595, 0.107, 28.698], [-3.725, 2.808, 28.698], [-7.517, 1.188, 28.698], [-11.31, -0.433, 28.698], [-15.102, -2.054, 28.698], [-18.894, -3.674, 28.698], [-8.647, 3.888, 28.698], [-12.439, 2.268, 28.698], [-16.232, 0.647, 28.698], [-20.024, -0.973, 28.698], [-5.056, 0.647, 28.698], [-6.186, 3.348, 28.698], [-9.978, 1.728, 28.698], [-13.771, 0.107, 28.698], [-17.563, -1.513, 28.698], [-21.356, -3.134, 28.698], [-8.849, -0.973, 28.698], [-12.641, -2.594, 28.698], [-18.693, 1.188, 28.698], [-22.485, -0.433, 28.698]]}, "notes_on_the_results": {"warnings": ["This interface has reacted: the film has pulled 2 O out of place, breaking each one's shortest bond to the ceramic. So these works are not those of an intact interface.", "The ceramic's top, from which the height is taken, is at its highest O, and 0.89 Å above the bare face's. Of the atoms in its outer 1 Å, 3 of 3 O have risen by 0.80 to 0.89 Å, 1 of 4 Bi has risen by 0.38 Å and 3 of 4 Bi have sunk by 0.10 to 0.21 Å.", "The ceramic itself would cleave for less than the work of adhesion, at 0.96 J/m².", "By PET-MAD's energies of known phases, these two would react, by 0.77 eV an atom. This is their contact before any new phase has grown."]}, "run_times": ["search of a film's placings with PET-MAD (200 atoms): 310 s on 16 vCPUs (Intel Xeon).", "r²SCAN+rVV10 relaxation of a slab, 6 runs (80 to 200 atoms): 47 to 2,558 s each on 16 vCPUs (AMD EPYC).", "r²SCAN+rVV10 levels of a slab (200 atoms): 243 s on 16 vCPUs (AMD EPYC)."]}